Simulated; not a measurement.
{"fragment": "Ir(cyclo[CCHCHCHCH])", "formula": "IrC5H4", "covered_by": "Si*, 24 in the cell, or 15.3 a nm²", "face": "IrSi(011)", "about": "Part of a network of reactions for the thermal atomic layer deposition of IrSi on itself. The slab was cut from the crystal at rev-vdW-DF2's lattice (a = 5.556, b = 3.295, c = 6.265 Å), and is 7.4 Å thick, with its lowest 50% of atoms held and Si outermost. In rev-vdW-DF2 it had the lowest surface energy, by only 1 to 3%, of 38 endings of 9 low-index faces that aren't polar, each in its smallest cell, at chemical potentials midway between those of the film's equilibria with its two neighbouring solids. In rev-vdW-DF2's tests of this slab with Cl, CO and an adatom, a finer k-mesh than the energies' moved an energy of adsorption by up to 0.03 eV (1.6%), and more held layers by 0.07 eV (4.1%), where the percentages are of those energies' mean size.", "method": "Plane-wave PAW DFT in our DFT code. rev-vdW-DF2 made the structures and vibrations, from starts that learned potentials proposed, and r²SCAN+rVV10, optB88-vdW and RPBE are single points on those structures. optB88-vdW is close kin to rev-vdW-DF2, so their agreement shows little. RPBE has no dispersion, so it binds large fragments too weakly, to the slab and to each other. A star marks what is adsorbed. Energies are electronic, with no zero-point energy unless they say so. PET-MAD ran with D3 dispersion. The slab is Ir48Si48, with its lowest 48 atoms held, in a cell of 1.57 nm² by 27.5 Å, with a dipole correction. Its k-mesh is 2×2 shifted for structures and 2×2 shifted for energies, which are extrapolated from a Gaussian smearing of 0.2 eV. Each energy had a search for lower electronic states. rev-vdW-DF2's also tested for a magnet, and the other methods have spin only where it found one. In a bond or a structure the slab's atoms are marked (s) and the layer's (l), and z is from the slab's highest atom under the layer alone. Atoms count as bonded within 1.22 times the sum of their covalent radii plus 0.1 Å, and hollows of different stacking aren't told apart. Wavenumbers are with the slab held still, so by the reduced mass the stretch of a bond to one of its atoms is too low, by up to about half where that atom is much the lighter. The layer is held still too, so the stretch of a heavy atom's bond to one of its light atoms can be several times too low. The layer serves as the surface. Its atoms stay near their places in the lowest arrangement found in which all touch the slab, and none of the slab's moves by over about 1.8 Å. Each energy is taken against that layer alone. Whatever the equation names is added to the whole layer. Whether such a layer would form, or last at a process's temperature, isn't tested here.", "the_layer_alone_in_rev-vdW-DF2": {"copies_by_their_bonds": {"Si to 2 Ir and 1 Si": 7, "Si to 1 Si": 7, "Si to 1 Ir and 1 Si": 6, "Si to 1 Ir and 2 Si": 3, "Si to 2 Ir": 1}, "contacts_of_bonding_length_between_copies": {"Si–Si": 36}}, "known_errors": ["Against 9 binding energies of H, O and small molecules on Ru, Rh and Ir, derived from measurements, the mean absolute error was 0.33 eV (29% of the mean size) in rev-vdW-DF2, 0.49 (43%) in r²SCAN+rVV10, 0.33 (29%) in optB88-vdW and 0.29 (25%) in RPBE. In rev-vdW-DF2, all of them were too strong. RPBE's error is mostly that of NH₃ and two alkanes, which it binds too weakly or not at all. In rev-vdW-DF2, 7 differences between them of over 0.2 eV (0.61 on average) were 25% off, and 100% had the right sign. So rev-vdW-DF2 missed our pass mark (0.2 eV and 25%, with differences under 50% off and 85% right in sign). Trends between faces are barely tested. No measured case had a halogen, a precursor or a large ligand, or was on Mo or a compound.", "In all 26 whole reactions that were checked against tabulated enthalpies (of metal halides, carbonyls and RuO₄), all four methods put the way from the gaseous precursor to the film too far uphill, by a mean 1.6 to 1.9 eV a molecule (47% to 57% of the mean size). Their spread doesn't show this error, and how it's shared among the steps is unknown.", "That check is of clean faces. Among spectators only two values were checked, water's binding among O on Ru and CO's barrier to burning among O on Rh (with 0.44 of a layer, against the measured 0.5), and the mean absolute error was 0.18 eV (20% of the mean size) in rev-vdW-DF2, 0.33 (37%) in r²SCAN+rVV10, 0.18 (21%) in optB88-vdW and 0.27 (30%) in RPBE. These are too few for a pass.", "A lower arrangement may exist. A fragment that is no step's reactant has seldom had such a start.", "Of 161 random states and tops on covered faces, a search twice as long from another seed found one lower by over 0.1 eV for 29 (18%), by 1.12 eV at most, and only a higher one for 25. It found one for 1 of the 2 that had none.", "In 14 random cases with no spin in the narrower cells, VASP's r²SCAN+rVV10 gave the saddles' heights over their two ends within 0.008 eV of this program's on average (1.0% of their mean size), and 0.04 eV at worst."], "search": "The learned potential PET-MAD relaxed 112 starts, and then 96 changes to the lowest. Another learned potential relaxed the lowest again, with more starts. DFT relaxed 5 of the proposed structures.", "reaction": "Ir(solid) + 5 CH4(g) → Ir(cyclo[CCHCHCHCH])* + 8 H2(g)", "its_energy_eV": {"covered": {"rev-vdW-DF2": 4.51, "r²SCAN+rVV10": 4.75, "optB88-vdW": 4.46, "RPBE": 5.74, "range": "1.28 eV, 26% of their mean size (0.29 eV without RPBE)", "signs": "agree"}, "clean": {"rev-vdW-DF2": 5.6, "r²SCAN+rVV10": 6.14, "optB88-vdW": 5.67, "RPBE": 6.91}}, "rise_from_the_clean_face_eV": {"rev-vdW-DF2": -1.1, "r²SCAN+rVV10": -1.4, "optB88-vdW": -1.21, "RPBE": -1.17, "range": "0.30 eV, 25% of their mean size (0.30 eV without RPBE)", "signs": "agree"}, "in_rev-vdW-DF2": {"bonded": "Ir to 3 Si; C to 1 Si", "bonded_on_the_clean_face": "Ir to 4 Ir and 2 Si; C to 1 Si", "bonds_to_the_slab_Å": {"Ir1–Si(l)": [2.31, 2.31, 2.33], "C2–Si(l)": [1.91]}, "own_bonds_Å": {"Ir1–C2": 2.29, "Ir1–C3": 2.33, "C2–C3": 1.45, "Ir1–C5": 2.37, "C3–C5": 1.42, "Ir1–C7": 2.35, "C5–C7": 1.43, "Ir1–C9": 2.29, "C2–C9": 1.46, "C7–C9": 1.42}, "bader_charge_e": -1.95, "bader_charges_e": {"Ir1": -1.1, "C2": -0.75, "C3": -0.09, "C5": -0.1, "C7": -0.09, "C9": -0.1}, "work_function_eV": {"the_layer_alone": 4.74, "with_it": 4.26}, "structure_Å": "Ir1 0.00 0.00 2.76; C2 1.82 -0.99 3.73; C3 0.64 -1.65 4.27; H4 0.38 -2.69 4.14; C5 -0.13 -0.71 5.01; H6 -1.06 -0.93 5.54; C7 0.55 0.55 4.98; H8 0.24 1.47 5.46; C9 1.74 0.38 4.21; H10 2.47 1.16 4.01; Si(l) 1.03 1.35 1.19; Si(l) -1.98 1.04 2.12; Si(l) -0.76 -1.13 0.90; Si(l) 2.89 -1.52 2.24"}, "doubts": ["Some of these results are doubtful; see the notes after them."], "notes_on_the_results": {"doubts": ["In rev-vdW-DF2 1 of 5 starts of Ir(cyclo[CCHCHCHCH])* didn't stay as they were. The lowest of those moved an atom of the surface by 2.0 Å, 0.74 eV below the given state, which may be short-lived.", "The layer itself may not last. In rev-vdW-DF2 a structure of it in which a copy rose out of contact with the slab lay 0.23 eV lower, and was set aside."]}, "run_times": ["a search for a fragment's layers with the learned potential PET-MAD (132 atoms): 5,184 s on 16 vCPUs (AMD EPYC).", "anneals by molecular dynamics, and relaxations with a learned potential, and not DFT (120 atoms): 86 s on one shared H100.", "relaxations with a learned potential, and not DFT, 2 runs (120 to 130 atoms): 2 to 27 s each on one shared H100.", "rev-vdW-DF2 relaxation of a slab in our DFT code, 10 runs (120 to 130 atoms): 141 to 623 s each on 16 vCPUs (AMD EPYC, Intel Xeon).", "rev-vdW-DF2 single point on a slab in our DFT code, with a search for lower electronic states, 4 runs (120 to 130 atoms): 59 to 459 s each on 16 vCPUs (AMD EPYC, Intel Xeon).", "a search for a fragment's poses with the learned potential PET-MAD (130 atoms): 1,159 s on 16 vCPUs (AMD EPYC).", "r²SCAN+rVV10 single point on a slab in our DFT code, with a search for lower electronic states, 2 runs (120 to 130 atoms): 219 to 506 s each on 16 vCPUs (AMD EPYC, Intel Xeon).", "optB88-vdW single point on a slab in our DFT code, with a search for lower electronic states, 2 runs (120 to 130 atoms): 54 to 71 s each on 16 vCPUs (AMD EPYC, Intel Xeon).", "RPBE single point on a slab in our DFT code, with a search for lower electronic states, 2 runs (120 to 130 atoms): 52 to 157 s each on 16 vCPUs (AMD EPYC, Intel Xeon).", "rev-vdW-DF2 force constants of an adsorbate by finite differences in our DFT code, 2 runs (130 atoms): 967 to 1,912 s each on 16 vCPUs (AMD EPYC, Intel Xeon)."]}